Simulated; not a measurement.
{"formula": "C2H5N3S2", "space_group": "P2_1", "property": "electric field gradients and quadrupole couplings", "method": {"name": "r²SCAN+rVV10", "program": "dft", "known_error": "In our tests on 74 crystals, 83 quadrupole couplings of various elements lay typically 10% from the measured ones, and within 25% four times in five, though small ones can be far off."}, "notes": ["The gradients are for atoms at rest. Vzz is the tensor's principal value of largest size. A coupling is the size of eQVzz/h, for the isotope's tabulated quadrupole moment Q (Stone, IAEA, INDC(NDS)-0833, 2021). A site's number counts its element's sites in the structure's order.", "Our tests had no ²H, and no ¹⁴N in a molecule. Where water or a CH₃, NH₃ or NH₄ group turns, a measured coupling is an average, and can be far smaller.", "The remaining notes are on the crystal's structure and ground state.", "In a crystal of molecules, the gap in r²SCAN+rVV10 was typically 35 to 45% narrower than by G₀W₀ in our tests."], "caution": "Some of these results are doubtful; see the notes after them.", "values": {"sites": {"C1": {"Vzz_1e21_V_per_m2": 2.31, "asymmetry": 0.49}, "C2": {"Vzz_1e21_V_per_m2": 2.33, "asymmetry": 0.48}, "C3": {"Vzz_1e21_V_per_m2": 2.63, "asymmetry": 0.95}, "C4": {"Vzz_1e21_V_per_m2": 2.64, "asymmetry": 0.97}, "H1": {"Vzz_1e21_V_per_m2": 3.03, "asymmetry": 0.2, "isotope": "2H", "quadrupole_coupling_size_MHz": 0.209, "highest_NQR_line_MHz": 0.167}, "H2": {"Vzz_1e21_V_per_m2": 3.5, "asymmetry": 0.17, "isotope": "2H", "quadrupole_coupling_size_MHz": 0.242, "highest_NQR_line_MHz": 0.192}, "H3": {"Vzz_1e21_V_per_m2": 3.59, "asymmetry": 0.19, "isotope": "2H", "quadrupole_coupling_size_MHz": 0.248, "highest_NQR_line_MHz": 0.198}, "H4": {"Vzz_1e21_V_per_m2": 3.56, "asymmetry": 0.15, "isotope": "2H", "quadrupole_coupling_size_MHz": 0.246, "highest_NQR_line_MHz": 0.194}, "H5": {"Vzz_1e21_V_per_m2": 3.29, "asymmetry": 0.17, "isotope": "2H", "quadrupole_coupling_size_MHz": 0.227, "highest_NQR_line_MHz": 0.18}, "H6": {"Vzz_1e21_V_per_m2": 3.27, "asymmetry": 0.23, "isotope": "2H", "quadrupole_coupling_size_MHz": 0.226, "highest_NQR_line_MHz": 0.182}, "H7": {"Vzz_1e21_V_per_m2": 3.38, "asymmetry": 0.18, "isotope": "2H", "quadrupole_coupling_size_MHz": 0.234, "highest_NQR_line_MHz": 0.186}, "H8": {"Vzz_1e21_V_per_m2": 3.26, "asymmetry": 0.17, "isotope": "2H", "quadrupole_coupling_size_MHz": 0.226, "highest_NQR_line_MHz": 0.179}, "H9": {"Vzz_1e21_V_per_m2": 3.13, "asymmetry": 0.17, "isotope": "2H", "quadrupole_coupling_size_MHz": 0.216, "highest_NQR_line_MHz": 0.172}, "H10": {"Vzz_1e21_V_per_m2": 2.93, "asymmetry": 0.23, "isotope": "2H", "quadrupole_coupling_size_MHz": 0.203, "highest_NQR_line_MHz": 0.163}, "N1": {"Vzz_1e21_V_per_m2": -7.88, "asymmetry": 0.34, "Vzz_axis": "at 89° to the line to its nearest atom, an H", "isotope": "14N", "quadrupole_coupling_size_MHz": 3.89, "highest_NQR_line_MHz": 3.26}, "N2": {"Vzz_1e21_V_per_m2": -7.04, "asymmetry": 0.47, "Vzz_axis": "at 88° to the line to its nearest atom, an H", "isotope": "14N", "quadrupole_coupling_size_MHz": 3.48, "highest_NQR_line_MHz": 3.02}, "N3": {"Vzz_1e21_V_per_m2": -7.14, "asymmetry": 0.45, "Vzz_axis": "at 89° to the line to its nearest atom, an H", "isotope": "14N", "quadrupole_coupling_size_MHz": 3.53, "highest_NQR_line_MHz": 3.04}, "N4": {"Vzz_1e21_V_per_m2": -7.7, "asymmetry": 0.39, "Vzz_axis": "at 89° to the line to its nearest atom, an H", "isotope": "14N", "quadrupole_coupling_size_MHz": 3.81, "highest_NQR_line_MHz": 3.22}, "N5": {"Vzz_1e21_V_per_m2": -7.73, "asymmetry": 0.38, "Vzz_axis": "at 86° to the line to its nearest atom, an H", "isotope": "14N", "quadrupole_coupling_size_MHz": 3.82, "highest_NQR_line_MHz": 3.23}, "N6": {"Vzz_1e21_V_per_m2": -7.68, "asymmetry": 0.42, "Vzz_axis": "at 86° to the line to its nearest atom, an H", "isotope": "14N", "quadrupole_coupling_size_MHz": 3.79, "highest_NQR_line_MHz": 3.24}, "S1": {"Vzz_1e21_V_per_m2": 18.8, "asymmetry": 0.96, "isotope": "33S", "quadrupole_coupling_size_MHz": 31.5, "highest_NQR_line_MHz": 18.0}, "S2": {"Vzz_1e21_V_per_m2": 19.3, "asymmetry": 0.72, "isotope": "33S", "quadrupole_coupling_size_MHz": 32.3, "highest_NQR_line_MHz": 17.5}, "S3": {"Vzz_1e21_V_per_m2": 18.8, "asymmetry": 1.0, "isotope": "33S", "quadrupole_coupling_size_MHz": 31.6, "highest_NQR_line_MHz": 18.2}, "S4": {"Vzz_1e21_V_per_m2": 19.4, "asymmetry": 0.71, "isotope": "33S", "quadrupole_coupling_size_MHz": 32.6, "highest_NQR_line_MHz": 17.6}}}, "structure": {"cell": {"a": 4.18, "b": 10.268, "c": 12.103, "beta": 90.96}, "sites": [["C", "2a", 0.0577, 0, 0.1609], ["C", "2a", 0.1072, 0.9869, 0.652], ["C", "2a", 0.3973, 0.0211, 0.3336], ["C", "2a", 0.4441, 0.9554, 0.8235], ["H", "2a", 0.0907, 0.1511, 0.7421], ["H", "2a", 0.0524, 0.8454, 0.0592], ["H", "2a", 0.0529, 0.8255, 0.5557], ["H", "2a", 0.1638, 0.6465, 0.377], ["H", "2a", 0.1528, 0.4622, 0.4908], ["H", "2a", 0.1393, 0.1586, 0.2533], ["H", "2a", 0.2448, 0.6538, 0.8711], ["H", "2a", 0.2528, 0.5318, 0.969], ["H", "2a", 0.3151, 0.8345, 0.1761], ["H", "2a", 0.4017, 0.8368, 0.6888], ["N", "2a", 0.0006, 0.4207, 0.4345], ["N", "2a", -0.0076, 0.606, 0.3281], ["N", "2a", 0.1516, 0.8839, 0.1287], ["N", "2a", 0.1609, 0.566, 0.8962], ["N", "2a", 0.1826, 0.061, 0.2522], ["N", "2a", 0.328, 0.9254, 0.7183], ["S", "2a", 0.3727, 0.0983, 0.886], ["S", "2a", 0.3377, 0.3329, 0.1172], ["S", "2a", 0.4699, 0.3672, 0.656], ["S", "2a", 0.5052, 0.1438, 0.4222]], "relaxed_in": "r²SCAN+rVV10", "starting_structure": "a measured one from the Crystallography Open Database"}, "ground_state": {"method": "r²SCAN+rVV10", "program": "dft", "energy_above_hull_meV_per_atom": 71, "magnetic_order": "none"}, "notes_on_the_results": {"notes": ["By Löwdin's projections, N1's p orbital along the axis of Vzz holds 1.65 electrons, and the two across it 1.28 each on average; N4's p orbital along the axis of Vzz holds 1.65 electrons, and the two across it 1.29 each on average; N5's p orbital along the axis of Vzz holds 1.57 electrons, and the two across it 1.23 each on average. These counts move charge from anions to cations, so they compare only between sites with like neighbours, and to about 0.03 electron. In our tests such counts followed large changes of a gradient, but not always those of about 10%.", "Where the asymmetry is near 1, Vzz's sign and axis say little.", "The remaining notes are on the crystal's structure and ground state.", "Learned potentials relaxed some other structures of this formula and put them higher, and DFT didn't calculate them, so one may still be lower."]}, "run_times": {"this_property": ["r²SCAN+rVV10 single point with electric field gradients (48 atoms, 84 k-points): 13 s on 16 vCPUs (AMD EPYC).", "r²SCAN+rVV10 single point (48 atoms, 84 k-points): 25 s on 16 vCPUs (AMD EPYC).", "Together these used 10 vCPU-minutes."]}}